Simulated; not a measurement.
{"formula": "Fe2O(SO4)2·7H2O", "space_group": "P-1", "property": "effective masses", "method": {"name": "r²SCAN+U+rVV10 without spin–orbit coupling or phonons, as the bare bands' conductivity masses, averaged over each edge's carriers at 300 K", "program": "The DFT code and BoltzTraP2 26.3.1"}, "notes": ["A carrier's mass is the harmonic mean over directions.", "The distance to the next band is the least at one k-point, among the states within 0.1 eV of the edge.", "A density-of-states mass is that of one band with both spins which would hold as many carriers.", "The moments are held in their order, which a real crystal may have lost at 300 K. Another order, even of nearly the same energy, can halve or double a heavy mass.", "Values are capped at 50 mₑ. A heavier mass is only rough, and the interpolation's noise can make it far too light.", "These masses can depend strongly on the U, and with the same U two codes differed by a quarter in one of our tests. Real carriers in such a crystal may hop as small polarons, which are left out.", "Coordinates of k are in the reciprocal axes of the conventional cell.", "The remaining notes are on the crystal's structure and ground state.", "In our tests on oxides, the gap in r²SCAN with a U missed measured ones by 0.5 eV on average, and was about as often too wide as too narrow.", "r²SCAN+U+rVV10 can choose the wrong magnetic order, or give one to a crystal that really has none."], "caution": "Some of these results are doubtful; see the notes after them.", "values": {"electron_mass_mₑ": "over 50", "electron_masses_by_direction_mₑ": {"along a": "over 50", "along b": "over 50", "normal to the ab plane": "over 50"}, "electron_density_of_states_mass_mₑ": 12, "effective_density_of_conduction_states_at_300_K_per_cm3": 1e+21, "conduction_bottom_at": "zone-boundary point k = (0.5, −0.5, 0)", "distance_to_the_next_conduction_band_of_its_spin_eV": 0.07, "distance_to_the_conduction_bottom_of_the_other_spin_eV": 0.15, "hole_mass_mₑ": 10, "hole_masses_by_direction_mₑ": {"at 19° from c": 7.8, "at 21° from the normal to the bc plane": 9.6, "at 10° from the normal to the ac plane": 16}, "hole_density_of_states_mass_mₑ": 4.9, "effective_density_of_valence_states_at_300_K_per_cm3": 2.7e+20, "valence_top_at": "Γ", "distance_to_the_next_valence_band_of_its_spin_eV": 0.01, "distance_to_the_valence_top_of_the_other_spin_eV": 0.11}, "structure": {"cell": {"a": 6.587, "b": 8.68, "c": 11.479, "alpha": 98.79, "beta": 95.7, "gamma": 90.14}, "sites": [["Fe", "2i", 0.1454, 0.4086, 0.4352], ["Fe", "2i", 0.2278, 0.4302, 0.7395], ["H", "2i", 0.0294, 0.8094, 0.467], ["H", "2i", 0.0558, 0.86, 0.6054], ["H", "2i", 0.0659, 0.7534, 0.2169], ["H", "2i", 0.1113, 0.1336, 0.7354], ["H", "2i", 0.1684, 0.9055, 0.7967], ["H", "2i", 0.1947, 0.7937, 0.0529], ["H", "2i", 0.3114, 0.8761, 0.174], ["H", "2i", 0.3436, 0.9521, 0.7236], ["H", "2i", 0.311, 0.1209, 0.2807], ["H", "2i", 0.34, 0.3765, 0.9594], ["H", "2i", 0.3807, 0.9903, 0.3548], ["H", "2i", 0.4523, 0.6506, 0.6811], ["H", "2i", 0.5301, 0.3331, 0.8838], ["H", "2i", 0.4709, 0.361, 0.1847], ["S", "2i", 0.0752, 0.3153, 0.1448], ["S", "2i", 0.4399, 0.715, 0.4326], ["O", "2i", 0.0383, 0.1935, 0.4618], ["O", "2i", 0.0299, 0.5323, 0.8473], ["O", "2i", 0.0468, 0.2368, 0.7312], ["O", "2i", 0.0633, 0.812, 0.912], ["O", "2i", 0.1166, 0.4937, 0.597], ["O", "2i", 0.1438, 0.2864, 0.2687], ["O", "2i", 0.1948, 0.9547, 0.7284], ["O", "2i", 0.2589, 0.3242, 0.0838], ["O", "2i", 0.2598, 0.7747, 0.1298], ["O", "2i", 0.2865, 0.5907, 0.3828], ["O", "2i", 0.3428, 0.8636, 0.4622], ["O", "2i", 0.4037, 0.395, 0.8891], ["O", "2i", 0.3963, 0.0293, 0.2803], ["O", "2i", 0.4091, 0.6281, 0.7558], ["O", "2i", 0.4164, 0.2738, 0.6579], ["O", "2i", 0.4428, 0.3306, 0.4597]], "relaxed_in": "r²SCAN+U+rVV10 (U = 2.5 eV on Fe)", "starting_structure": "a measured one from the Crystallography Open Database"}, "ground_state": {"method": "r²SCAN+U+rVV10", "program": "dft", "energy_above_hull_meV_per_atom": 0, "magnetic_order": "ferrimagnetic"}, "notes_on_the_results": {"notes": ["Electrons, whose edge lies at the zone-boundary point k = (0.5, −0.5, 0): 57 mₑ along a, 3300 along b and 24000 normal to the ab plane, with a harmonic mean of 170. Their density-of-states mass, that of one band with both spins which would hold as many carriers as all their valleys do, is 11.9 mₑ. At the edge's own wavevector, the next band of its spin lies 0.09 eV higher. Among the states within 0.1 eV of the edge, that vertical distance falls to about 0.07 eV. The other spin's edge lies about 0.15 eV higher.", "HSE06 puts the conduction bottom at zone-boundary point k = (0.5, 0, 0), so the electrons' masses may differ from these.", "The remaining notes are on the crystal's structure and ground state.", "Its volume ends 5% smaller than in the measured structure from which it began. The calculation leaves out thermal and zero-point expansion.", "Its opposed Fe moments are equal, as in an antiferromagnet, and it counts as ferrimagnetic only because no symmetry relates their sites."], "on_the_method": {"known_error": "We have no test on magnets or on bands as narrow as its electrons' and holes', whose masses depend strongly on the functional and the U, and whose real carriers often hop as small polarons."}}, "run_times": {"this_property": ["r²SCAN+U+rVV10 single point with band energies, 6 runs (68 atoms, 72 k-points, spin-polarised): from 83 s (bands at 46 k-points) to 3.6 min (bands at 160 k-points) on 16 vCPUs (AMD EPYC), summing to 18 min.", "BoltzTraP2, band interpolation and Boltzmann transport (68 atoms, 28 bands, 308 irreducible k-points): 8 s on 4 vCPUs (AMD EPYC).", "Together these used 4.8 vCPU-hours."]}}